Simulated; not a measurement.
{"formula": "Cu5SbCl12", "space_group": "C2/m", "property": "magnetic ordering temperature, exchange couplings and magnons", "method": {"name": "r²SCAN+rVV10 fit to collinear orders' energies, with a classical Monte Carlo", "program": "The DFT code and UppASD 6.0.2", "known_error": "On insulators in our tests, it came within a quarter of the measured ordering temperature for 8 of 17, and was mostly too high."}, "notes": ["These values belong to the calculated collinear order, which may well not be the real one, and another order would have others.", "The Curie–Weiss temperature is much rougher than an ordering temperature, and can have the wrong sign where couplings compete.", "An element's sites are numbered as they come in the structure.", "The values leave out spin–orbit coupling.", "The remaining notes are on the crystal's structure and ground state.", "r²SCAN binds monovalent Cu in halides too weakly against divalent Cu and the metal, by 0.3 to 0.5 eV for each Cu atom in our tests against measurement. So it makes the real CuCl, CuBr and CuI unstable, and halides with less Cu too stable.", "The ground state's band edges weren't searched for again with spin–orbit coupling, so its gap with that may be too wide. The ground state's two gaps alone don't show whether spin–orbit coupling has inverted the bands.", "Without a U, the gap in r²SCAN+rVV10 of a compound with moments on an open d shell can be several times too narrow.", "r²SCAN+rVV10 can choose the wrong magnetic order, or give one to a crystal that really has none."], "caution": "Some of these results are doubtful; see the notes after them.", "values": {"neel_temperature_K": null}, "structure": {"cell": {"a": 6.702, "b": 10.245, "c": 11.897, "beta": 104.04}, "sites": [["Cu", "2a", 0, 0, 0], ["Cu", "4g", 0, 0.333, 0], ["Cu", "4h", 0, 0.1728, 0.5], ["Sb", "2d", 0, 0.5, 0.5], ["Cl", "4i", 0.094, 0, 0.3884], ["Cl", "4i", 0.3329, 0, 0.8838], ["Cl", "8j", -0.093, 0.3165, 0.6312], ["Cl", "8j", 0.1684, 0.1661, 0.115]], "relaxed_in": "r²SCAN+rVV10", "starting_structure": "a calculated one from the Alexandria database"}, "ground_state": {"method": "r²SCAN+rVV10", "program": "dft", "energy_above_hull_meV_per_atom": 47, "magnetic_order": "antiferromagnetic", "kind_of_order_is_decided_in_this_method": false}, "notes_on_the_results": {"notes": ["The fit is too poor for any of the figures below to be given as a value. Such a misfit comes from couplings of more than two spins, from orbitals that are filled differently in different orders, or from longer couplings than could be fitted.", "The couplings are from the energies of collinear orders, with the relaxed crystal held. 24 runs were made, in cells of up to 36 atoms, of which 3 are left out, for moments that changed their sizes or directions. The k-meshes have 24 to 42 points.", "They are fitted to E = −Σ J e·e over pairs of unit vectors, so a positive J favours parallel spins. There are 7 couplings, out to 6.1 Å, which take in those of longer bonds. Of the couplings, 5 are too small to tell from none, and taken as none. The fit misses the energies by 1.3 meV per spin, where those energies span 18 meV per spin. The spins are Cu1 1.0, Cu2 1.0 and Cu3 0.5 μB, by the orders' net moments.", "The chief couplings in meV, each with the first atom's number of such neighbours: Cu1–Cu2 +3.0 (2 at 3.41 Å); Cu3–Cu3 +33.4 (1 at 3.54 Å).", "All of one atom's couplings add up to: Cu1 +6.03, Cu2 +3.02, Cu3 +33.4 meV.", "In the model this order is stable against every small turn, so no spiral, canting or other order lies lower.", "In a classical Monte Carlo (UppASD) it is disordered even at a twenty-fifth of the 129 K of mean field, so no ordering temperature or magnons are given. Its couplings of over a twentieth of the strongest join the spins only into small groups. The Curie–Weiss temperature is +34 K.", "With the same couplings, quantum spins that all had one S would have mean-field and Curie–Weiss temperatures (S + 1)/S times as large as these classical ones. But the model's moments differ in size, and if the real spins do too, no such factor holds.", "The remaining notes are on the crystal's structure and ground state.", "The crystal's relaxation moved far from the starting structure.", "The magnetic order is undecided, since the lowest states are too close to rank with confidence."]}, "run_times": {"this_property": ["r²SCAN+rVV10 single point, 24 runs (spin-polarised): from 36 s (18 atoms, 42 k-points) to 7.0 min (36 atoms, 24 k-points) on 16 vCPUs, summing to 58 min.", "UppASD, classical Heisenberg Monte Carlo temperature scan with the model's ground state and spin waves (10 spins and 6 couplings per cell, supercells of some thousands of spins): 8 s on 16 vCPUs (AMD EPYC).", "Together these used 15 vCPU-hours."]}}